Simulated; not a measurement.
{"film": "Ru", "face": "Ru(10-11)", "precursor": "RuO4", "co_reactants": ["CH3OH"], "about": "A calculated cycle of thermal atomic layer deposition (ALD), in growth on one face of the film itself, so it says nothing of nucleation on another material. Its values are calculated, and use a measurement only where they say so. The precursor and the process may never have been tried, and volatility wasn't calculated. * marks an adsorbed species, (g) a gas and (s) a solid. Formulas show which atoms are joined, and no multiple bonds.", "caveat": "In rev-vdW-DF2's tests of this slab with Cl, CO and an adatom, a finer k-mesh than the energies' moved an energy of adsorption by up to 0.02 eV (1.0%), a wider cell (where the site was the same) by 0.008 eV (0.4%), and more held layers by 0.09 eV (4.8%), where the percentages are of those energies' mean size.", "series": ["Thermal ALD on Ru(10-11) with CH3OH, in which the metal's precursor changes", "Thermal ALD on Ru(10-11) from RuO4, in which the co-reactant changes", "Thermal ALD from RuO4 and CH3OH, in which the film or its face changes"], "conditions": "RuO4 at 10 Pa for 2 s, then CH3OH at 100 Pa for 10 s, each followed by 5 s in vacuum.", "method": {"slab": "The slab was cut from the crystal at rev-vdW-DF2's lattice (a = 2.711, c = 4.276 Å), and is 6.5 Å thick, with its lowest 50% of atoms held. In rev-vdW-DF2 its surface energy is 10% above that of the lowest face that was tried, (0001).", "dft": "Plane-wave PAW DFT in our DFT code. Each adsorbed fragment and each step was calculated alone on a slab about 11 to 14 Å wide. Learned potentials proposed poses and paths, and rev-vdW-DF2 gave the structures and the adsorbates' harmonic vibrations. r²SCAN+rVV10, optB88-vdW and RPBE are single points on those. optB88-vdW is close kin to rev-vdW-DF2, so their agreement shows little. RPBE has no dispersion, and can leave a molecule unbound on those structures, which acts as a false barrier to its landing, so its kinetics means little for bulky precursors.", "network": "The steps were listed by rule: the loss of each ligand, the scissions of small fragments, chosen transfers of H and of ligands, and the ways to volatile products. A step outside that list may be faster. A metal complex or silane that any of our cycles doses is taken only in the pose in which it lands, even where a step makes it on the face. Some have a form that is lower by 0.2 to about 2 eV, so such a step can be far too slow. No step here joins C* to C2*, which can matter. ", "rates": "Harmonic transition-state theory, on the adsorbates' own modes less a saddle's lowest, with those under 50 cm⁻¹ raised to that, and ideal gases with their full entropy. There's no tunnelling, and equivalent paths count once. Diffusion and a molecule's landing in its adsorbed state are assumed to have no barrier. An atom joins or leaves a solid, with no barrier, as a bare adatom. On a flat face a lone one usually lies well above the solid, so the last ligand may leave more easily at a real step or island. A metal atom can also do so with one of the face's O, as at a kink, and in a further run with one halogen. Either can give etching, which may or may not be real. Where DFT's layers of a compound film's own elements, or of Al or Zn, gather into islands, atoms also pass straight between those and the solids, which can speed etching as well as growth, though a step's values are a lone adatom's. Other atoms first have to leave theirs.", "simulation": "Our own mean-field rate equations, with 15 sites a nm² and nothing fitted to measurements, ran from the clean face for up to 100 cycles. Residues can go on building up for thousands, so even a growth that isn't marked as still changing may later fall, or stop. By-products never return, one with a metal, Si or B but no C or H leaves no faster than its vapour pressure in that functional allows (where it isn't also a reactant, and the calculated solids and 100 Pa of O2 can make it up; RPBE's is often many powers of ten above the others', and can give false etching), and the face keeps its structure. In a cycle, residues stay on top and block the face, and a solid that their chemical potentials favour is only noted. The precursor was also run by itself, on the steps that all its cycles on this face share, and once more with its metal's carbides, nitrides, oxides and phosphides free to grow and one atomic layer of the film within reach. Any carbon of its own can also become graphite, with no barrier, in a third such run, and in no other. In those three its own O, and its N except on a nitride, are crowded as its other fragments are. No other solid has a surface of its own, so the model can miss the growth of an oxide that ends a real window. The cycles ended sooner only where they repeated exactly, or were very slow to integrate. Any others are marked as still changing if their deposit varied by over 5% plus 0.005 atoms a nm² in the last 30, unless they swing. A swing's mean can depend on the time steps. Bare foreign adatoms that are under 1e-20 a site name no solid, unless the face also holds islands of them, or bare carbon chains.", "crowding": "A fragment's binding weakens as in DFT's layers of it, or of one with the same two or more atoms other than H, and steeply beyond the densest, which a small cell can make too sharp for a large ligand. Any other, and NH3, is raised by the layer's spreading pressure times its van der Waals footprint, and if it's volatile by at most its binding. Any attraction in DFT's layers is left out, unless single atoms gather into islands. A gas with a calculated vapour pressure counts as volatile above 1e-4 Pa, a sharp switch that can itself start or stop the growth. Only this cycle's own layers lend their curves, so another cycle on this face may crowd the same fragment differently. A molecule that may lie on top of the layer takes almost no room, so one that evaporates slowly can pile up past a layer. A metal complex's saddle is raised as its reactants are, and any other by the mean of its two sides. There are no hydrogen bonds between unlike species, so NH3 and H2O are hindered too much. In 5678 of our rev-vdW-DF2 calculations of a fragment or a saddle in a layer of another, made after this rule was chosen, the mean rise was 0.52 eV, and 0.80 eV by this rule, whose mean error was 0.50 eV (77% of the rises' mean size). 40% of those layers were of O, CO, Cl or F, and 75% on pure metals. A full layer can jam, since a step's products need their whole size in it, which can give a false lack of growth. Growth can be very sensitive to those sizes: making one residue 7% smaller cut one cycle's a hundredfold, and giving fragments that differ only in H their own sizes, in place of one, moved some onsets by over 200 K, in several functionals alike. The model also assumes that H crowds only H, that bare metal atoms crowd only each other, that a co-reactant's own O, N, halogen, Si, B, Al or Zn species crowd only each other (but for O beside a halide or oxide precursor), and that all the rest crowd each other. In DFT's layers those groups do crowd each other. The assumption stands in for a real layer's defects and for reactions on top of it, so the groups' amounts can add up to more than a real face holds. One further run has a single group."}, "checks_against_measurements": ["This model missed our pass mark against published processes (70% of each outcome right, and temperatures within 50 K, better than guessing their median and 75% in order). So did an earlier version, whose cases guided its changes. It ran at its own doses, on flat faces, and is fitted to no case, but wasn't built blind to any. Growth counted, self-limited or not, at any temperature that the paper tried, unless one foreign solid stayed favoured. The figures are rev-vdW-DF2's. Its new cases are too few for a pass. Of 6 processes that grew the metal, it grew it in 3, but all of those are just old cases with one more dose. In 6 that grew an oxide or a nitride, it grew no metal, but nothing else either. For 7 precursors, its temperatures of decomposition were a mean 219 K from the published ones (42% of the absolute temperature; +162 K with its sign), or 120 K (23%; +40 K) if their carbon can become graphite, against 85 K for guessing their median. Many of the published ones are only upper bounds, and one is disputed. On the old cases, which are no test of the changes, it grew the metal in 19 of the 24 that did (RPBE in 4, and rev-vdW-DF2 in 2 if every adsorbate crowds every other), and wrongly in 3 of the 11 that didn't. It was off by 78 K (16%; +58 K) in 18 lowest reported temperatures of growth, against 47 K for guessing, and by 267 K (50%; +255 K) in 8 of decomposition, or 126 K (24%; +37 K) with graphite, against 86 K. Temperatures outside 50 to 650 °C count as those ends, and without graphite 9 of the 15 precursors didn't decompose below 650 °C. Most of the processes that grew the metal burn the ligands of Ru, Rh or Ir, and none confirms the model's growth from a chloride, or of a silicide or an aluminide.", "The model also missed our pass mark on published processes for Co, Cu, Ni, Pt, W and four nitrides, with no silicide or aluminide among them. They were listed beforehand, but the model was then changed after runs on closely related cycles, and a few weren't calculated. In rev-vdW-DF2 it grew the metal in 13 of 15 that did (7 if every adsorbate crowds every other, and 4 in RPBE), though two of those were only a Cu precursor's own decomposition. The count stayed at 13 until more of nitrogen's steps were added, which made it 14, but that came after these results had been seen, so the gain is no test. It grew the metal in just 2 of 12 more that had been set aside as poorer tests. It grew a conducting nitride in 2 of 10 that did, and only from 450 °C. Of 28 that gave an oxide, another nitride or nothing, it wrongly grew the conductor in 11 (4 with that crowding), and nothing in 14. With O₂ or O₃ as the only co-reactant, all 12 processes of Co, Cu, Ni and W really gave oxides, but it gave the metal in 7. It was off by a mean 122 K (23% of the absolute temperature; +89 K with its sign) in 11 lowest reported temperatures of growth, most of all on the nitrides, against 79 K for guessing their median. In 11 temperatures of decomposition, many only bounds and none on Cu or Ni, it was off by 264 K (51%; +264 K), or 135 K (26%; +84 K) with graphite, against 66 K. Those figures count as 650 °C the 2 that didn't grow below that, and the 7 that didn't decompose (1 with graphite).", "Against the tabulated enthalpies of 26 whole reactions of 12 precursors (halides, carbonyls and RuO₄), for each molecule of precursor, the mean absolute error was 1.57 eV (47% of the mean size) in rev-vdW-DF2, 1.59 (47%) in r²SCAN+rVV10, 1.94 (57%) in optB88-vdW and 1.76 (52%) in RPBE. Every one was too far uphill in every method, so the methods' spread doesn't show this error. VASP repeated three of them in all but RPBE, and was a further 0.05 to 0.36 eV uphill (2% to 13% of the error). In rev-vdW-DF2, 93 differences between them of over 0.3 eV (5.1 on average) were 15% off, and 95% had the right sign. So rev-vdW-DF2 missed our pass mark (0.5 eV and 15%). For 3 that burn two precursors' ligands, the mean absolute error was 5.53 eV (8.9% of the mean size) in rev-vdW-DF2, 4.46 (7.1%) in r²SCAN+rVV10, 5.67 (9.1%) in optB88-vdW and 4.88 (7.8%) in RPBE. So rev-vdW-DF2 missed our pass mark (the same).", "Against 15 barriers of small molecules on Ru, Rh, Ir and NiAl, derived from measurements (three are those of functionals that match molecular beams, one of them RPBE), the mean absolute error was 0.41 eV (46% of the mean size) in rev-vdW-DF2, 0.50 (55%) in r²SCAN+rVV10, 0.35 (39%) in optB88-vdW and 0.16 (18%) in RPBE. On average rev-vdW-DF2 put the 7 from the gas 0.56 eV (77%) too low, the 5 splittings on the surface 0.29 eV (31%) too low and the 3 recombinations 0.28 eV (22%) too high. In rev-vdW-DF2, 29 differences between them of over 0.2 eV (0.87 on average) were 58% off, and 86% had the right sign. So rev-vdW-DF2 missed our pass mark (0.2 eV and 25%, with differences under 50% off and 85% right in sign). RPBE met it. Trends between faces are barely tested. No measured case had a halogen, a precursor or a large ligand, or was on Mo or a silicide.", "Against 9 binding energies of H, O and small molecules on Ru, Rh and Ir, derived from measurements, the mean absolute error was 0.33 eV (29% of the mean size) in rev-vdW-DF2, 0.49 (43%) in r²SCAN+rVV10, 0.33 (29%) in optB88-vdW and 0.29 (25%) in RPBE. In rev-vdW-DF2, all of them were too strong. RPBE's error is mostly that of NH₃ and two alkanes, which it binds too weakly or not at all. In rev-vdW-DF2, 7 differences between them of over 0.2 eV (0.61 on average) were 25% off, and 100% had the right sign. So rev-vdW-DF2 missed our pass mark (0.2 eV and 25%, with differences under 50% off and 85% right in sign). Trends between faces are barely tested. No measured case had a halogen, a precursor or a large ligand, or was on Mo or a compound."], "this_network": {"fragments": 44, "steps": {"with a saddle": 88, "with no saddle on their lowest proposed path": 1, "with an estimated top": 1}, "layers": 10}, "how_steps_are_given": "Each functional's list is the reaction energy and the barrier (electronic, in eV), and log10 of the rate constant per second at 200, 300 and 400 °C. All are for the bare face, and count from reactants that lie apart, so crowding changes them. A rate is the constant times each reactant's coverage, and a landing's is for one site at its dose's pressure. The bonds and the prefactor are rev-vdW-DF2's, and the prefactor goes with the electronic barrier at 300 °C. The lists of fastest steps rank only scissions, chosen transfers and desorption, and not additions or most other reverse steps, which may be faster.", "cycle": {"simulation": "rev-vdW-DF2's at 375 °C", "outcome": "unlimited growth, with solid RuO2 favoured", "its last cycle's balance for each Ru atom, to two figures, without traces but with side reactions, which an endless supply of gas can make huge": "RuO4(g) + 0.4 CH3OH(g) → Ru(s) + 0.38 HCHO(g) + 0.37 H2(g) + 2 O2(g) + 0.051 H2O(g)", "route": "One closed route along that cycle's net flows, for one unit of Ru. Others run beside it, so its net reaction needn't be the balance. By rev-vdW-DF2's free energies, about 1e-6 Pa of each by-product would stop it, and the model lets none build up. On balance this route takes up no CH3OH.", "net": {"reaction": "RuO4(g) → Ru(s) + 2 O2(g)", "electronic energy, and free energy at 200, 300 and 400 °C with each gas at 1 bar, in eV": {"rev-vdW-DF2": [3.29, 2.51, 2.35, 2.2], "r²SCAN+rVV10": [2.75, 1.97, 1.81, 1.65], "optB88-vdW": [3.45, 2.67, 2.51, 2.35], "RPBE": [3.46, 2.68, 2.52, 2.37]}, "agreement": "The functionals agree on the sign at 300 °C, where they differ by up to 0.71 eV, or 31% of its mean size.", "by_other_methods": {"about": "Enthalpy at 298 K, partly from measurement. The gases and the solid's free atoms are in each method, in Gaussians, with rev-vdW-DF2's vibrations. The atoms condense by their elements' measured enthalpies of sublimation (CRC Handbook, 2000), and a compound forms from its elements in rev-vdW-DF2. It has no spin–orbit coupling, whose lowering of a heavy atom would put deposition further downhill. No rate or simulation uses it. Against the tabulated enthalpies of 12 reductions of gaseous halides and oxides by H₂, the mean absolute error was 0.46 eV (20% of the mean size) in ωB97M-V, 0.55 (23%) in ωB97M(2) and 0.35 (15%) in CCSD(T). So ωB97M-V missed our pass mark (0.5 eV and 15%). On the 26 reactions by which the slabs' methods were checked, the mean absolute error was 0.72 eV (21% of the mean size) in ωB97M-V, 0.85 (25%) in ωB97M(2) and 0.32 (9.4%) in CCSD(T). On the 3 that burn ligands, the mean absolute error was 1.68 eV (2.7% of the mean size) in ωB97M-V, 1.68 (2.7%) in ωB97M(2) and 0.32 (2.1%) in CCSD(T) (on the 1 that gave a value). No scored case had Rh or Ir.", "enthalpy_at_25_°C_eV": {"CCSD(T)": 2.09, "ωB97M-V": 0.17, "ωB97M(2)": 2.53}}}, "doses": [{"dose": "RuO4", "sum": "RuO4(g) + 4 O* → RuO4* + 2 O2(g)", "steps": [{"step": "RuO4(g) → RuO4*", "rev-vdW-DF2": [-6.2, 0.0, 3.8, 3.8, 3.7], "r²SCAN+rVV10": [-7.02, 0.0, 3.8, 3.8, 3.7], "optB88-vdW": [-6.2, 0.0, 3.8, 3.8, 3.7], "RPBE": [-4.37, 0.0, 3.8, 3.8, 3.7]}, {"step": "2 O* → O2*, with no saddle by assumption", "times": "2", "note": "Many starts of O2* fell apart as they relaxed on the learned potential PET-MAD, so the simulation lets it split and rejoin with no saddle, beside any path that has one. DFT didn't test that.", "reaction_energy_eV": {"rev-vdW-DF2": 3.86, "r²SCAN+rVV10": 4.11, "optB88-vdW": 3.81, "RPBE": 3.61}}, {"step": "O2* → O2(g)", "times": "2", "rev-vdW-DF2": [2.42, 2.42, -9.1, -4.7, -1.7], "r²SCAN+rVV10": [2.37, 2.37, -8.6, -4.3, -1.3], "optB88-vdW": [2.47, 2.47, -9.6, -5.1, -2.0], "RPBE": [1.76, 1.76, -2.1, 1.1, 3.3], "log10_prefactor": 16.6}]}, {"dose": "CH3OH", "sum": "RuO4* → Ru(s) + 4 O*", "steps": [{"step": "RuO4* → RuO3* + O*, with no saddle by assumption", "note": "Many starts of RuO4* fell apart as they relaxed on the learned potential PET-MAD, so the simulation lets it split and rejoin with no saddle, beside any path that has one. DFT didn't test that.", "reaction_energy_eV": {"rev-vdW-DF2": -0.55, "r²SCAN+rVV10": -0.62, "optB88-vdW": -0.46, "RPBE": -0.39}}, {"step": "RuO3* → RuO2* + O*", "rev-vdW-DF2": [-1.32, 0.12, 12.0, 12.2, 12.3], "r²SCAN+rVV10": [-1.35, 0.21, 10.9, 11.4, 11.6], "optB88-vdW": [-1.31, 0.1, 12.2, 12.4, 12.5], "RPBE": [-1.36, 0.0, 13.0, 13.1, 13.1], "bonds_at_the_saddle": "Ru–O 2.28 Å", "log10_prefactor": 13.2}, {"step": "RuO2* → RuO* + O*", "rev-vdW-DF2": [-0.11, 0.71, 6.1, 7.4, 8.4], "r²SCAN+rVV10": [-0.12, 0.82, 4.9, 6.4, 7.5], "optB88-vdW": [-0.1, 0.69, 6.2, 7.5, 8.4], "RPBE": [-0.18, 0.41, 9.3, 10.0, 10.6], "bonds_at_the_saddle": "Ru–O 2.32 Å", "log10_prefactor": 13.6}, {"step": "RuO* → Ru(s) + O*, as at a kink, with no saddle by assumption", "reaction_energy_eV": {"rev-vdW-DF2": -1.1, "r²SCAN+rVV10": -1.09, "optB88-vdW": -1.05, "RPBE": -0.99}}]}]}, "competing_reactions": {"fastest_steps_of_each_reactant_and_ligand": {"RuO4*": [{"step": "RuO4* → RuO3* + O*, with no saddle by assumption", "values": "as above"}, {"step": "RuO4* → RuO3* + O*", "rev-vdW-DF2": [-0.55, 0.12, 11.3, 11.5, 11.7], "r²SCAN+rVV10": [-0.62, 0.16, 10.8, 11.1, 11.3], "optB88-vdW": [-0.46, 0.14, 11.1, 11.3, 11.5], "RPBE": [-0.39, 0.06, 11.9, 12.0, 12.1], "bonds_at_the_saddle": "Ru–O 2.86 Å", "log10_prefactor": 12.6}, {"step": "RuO4* → RuO4(g)", "rev-vdW-DF2": [6.2, 6.2, -48.8, -37.4, -29.4], "r²SCAN+rVV10": [7.02, 7.02, -57.5, -44.6, -35.5], "optB88-vdW": [6.2, 6.2, -48.7, -37.4, -29.4], "RPBE": [4.37, 4.37, -29.3, -21.3, -15.7], "log10_prefactor": 17.1}], "CH3OH*": [{"step": "CH3OH* + O* → CH3O* + OH*", "rev-vdW-DF2": [-0.36, 0.27, 10.4, 10.6, 10.8], "r²SCAN+rVV10": [-0.47, 0.25, 10.6, 10.8, 11.0], "optB88-vdW": [-0.34, 0.27, 10.3, 10.6, 10.8], "RPBE": [-0.09, 0.51, 7.8, 8.5, 9.0], "bonds_at_the_saddle": "O–H 1.21 Å, H–O 1.23 Å", "log10_prefactor": 13.0}, {"step": "CH3OH* → CH3O* + H*", "rev-vdW-DF2": [-0.95, 0.48, 9.3, 9.8, 10.3], "r²SCAN+rVV10": [-1.07, 0.53, 8.8, 9.4, 9.9], "optB88-vdW": [-0.89, 0.53, 8.7, 9.4, 9.9], "RPBE": [-0.69, 0.7, 7.0, 8.0, 8.7], "bonds_at_the_saddle": "O–H 1.27 Å", "log10_prefactor": 14.1}, {"step": "CH3OH* → CH3OH(g)", "rev-vdW-DF2": [0.82, 0.82, 7.9, 9.2, 10.2], "r²SCAN+rVV10": [0.97, 0.97, 6.3, 7.9, 9.0], "optB88-vdW": [0.85, 0.85, 7.6, 9.0, 9.9], "RPBE": [0.23, 0.23, 13.0, 13.1, 13.1], "log10_prefactor": 16.5}]}, "the_precursor_alone": {"about": "One dose and purge of the precursor on the clean face at 400 °C, in rev-vdW-DF2's simulation.", "gases_given_off_less_taken_up_per_nm2": {"RuO4(g)": -5.4, "O2(g)": 3.4, "RuO3(g)": 0.018}, "left_on_each_nm2": {"RuO4*": 3.1, "O*": 2.3}, "one_of_its_routes": "RuO4(g) → RuO4*", "steps": [{"step": "RuO4(g) → RuO4*", "values": "as above"}]}, "by_thermodynamics": {"about": "Each reactant's most favourable overall reaction by itself or with the film, whatever its rate, among the calculated solids and this network's gases, by rev-vdW-DF2's free energy at 300 °C.", "RuO4": {"reaction": "Ru(s) + RuO4(g) → 2 RuO2(s)", "electronic energy, and free energy at 200, 300 and 400 °C with each gas at 1 bar, in eV": {"rev-vdW-DF2": [-3.74, -2.61, -2.39, -2.17], "r²SCAN+rVV10": [-4.71, -3.58, -3.36, -3.14], "optB88-vdW": [-4.13, -3.0, -2.77, -2.55], "RPBE": [-1.54, -0.41, -0.18, 0.04]}, "agreement": "The functionals agree on the sign at 300 °C, where they differ by up to 3.18 eV, or 146% of its mean size."}, "CH3OH": {"reaction": "CH3OH(g) → 1/4 CO2(g) + 3/4 CH4(g) + 1/2 H2O(g)", "electronic energy, and free energy at 200, 300 and 400 °C with each gas at 1 bar, in eV": {"rev-vdW-DF2": [-0.68, -0.99, -1.04, -1.09], "r²SCAN+rVV10": [-0.7, -1.01, -1.06, -1.11], "optB88-vdW": [-0.68, -0.99, -1.04, -1.1], "RPBE": [-0.78, -1.09, -1.15, -1.2]}, "agreement": "The functionals agree on the sign at 300 °C, where they differ by up to 0.11 eV, or 10% of its mean size."}}, "decomposition_in_the_gas": {"method": "Single points in Gaussian bases in our DFT code, on PBE0-D3(BJ) structures, for the single steps that a search with the learned potential OrbMol-v2 found likeliest. Saddles have transition-state theory's rates, and bonds that break without one a ceiling, from rejoining at every collision. The rates are for 10 Pa of the vapour in 100 Pa of N2, and are forward ones alone, so less is lost where the products rejoin. Surfaces, chains and routes of several steps aren't counted, and can be far faster. Against 5 measured rates of silanes' and aluminium alkyls' eliminations at high pressure, the rates were off by a mean factor of 18.1 in ωB97M-V, 19.8 in PBE0-D3(BJ) and 86.0 in r²SCAN-D4. As free-energy barriers, in ωB97M-V, 8 differences between them of over 0.2 eV (0.68 on average) were 29% off, and 100% had the right sign. So ωB97M-V missed our pass mark (tenfold, with differences under 50% off and 85% right in sign). No transition metal's rate was checked, nor the slowing at low pressure. These rates aren't in the simulation.", "RuO4": {"fastest_at_400_°C": "RuO4 → RuO3 + O", "doubts": ["Some of these results are doubtful; see the notes after them."], "log10 of a ceiling on the calculated channels' forward rate per second at 200, 300 and 400 °C": {"ωB97M-V": [-20.2, -14.3, -10.3], "PBE0-D3(BJ)": [-25.2, -18.4, -13.7], "r²SCAN-D4": [-33.4, -25.1, -19.3], "ωB97M(2)": [-27.5, -20.3, -15.3], "CCSD(T)": [-25.0, -18.2, -13.6]}, "notes_on_the_results": {"doubts": ["The total lacks RuO4 → RuO2 + O2, which has no rate but may be faster."]}}, "CH3OH": {"fastest_at_400_°C": "CH3OH → CH3 + OH", "log10 of a ceiling on the calculated channels' forward rate per second at 200, 300 and 400 °C": {"ωB97M-V": [-27.2, -20.1, -15.0], "PBE0-D3(BJ)": [-26.3, -19.3, -14.4], "r²SCAN-D4": [-24.5, -17.9, -13.2], "ωB97M(2)": [-27.5, -20.3, -15.2], "CCSD(T)": [-26.8, -19.7, -14.8]}}}}, "simulated_growth": {"about": "Simulated every 25 °C. Growth is the metal's atoms a nm² in the last cycle, and counts from 0.15. It's unlimited, as in chemical vapour deposition, if it's over 30 or if a dose of the precursor by itself still deposits over a quarter as much after 200 to 1,900 s of it, on the shared steps, which lack any traps or routes that this cycle's add. That deposit may then still be changing, by tenfold or more. What one reactant deposits otherwise is named at about that share, and etching is a net loss of the metal. Such rates assume an endless supply of gas. Self-limited growth needn't be saturated, since the cycle may clear the residues that stop a reactant by itself. A window is where growth is self-limited, the metal's share of the deposit is within 9 at.% of the film's, the precursor doesn't go on depositing with its residues, and no foreign solid is named. One is named only if it's favoured at the end of every dose (in unlimited growth, of the precursor's), among the elements and the incomplete set of compounds, nearly all binary, that were calculated. The face also has to hold over one atom a nm² of each of its foreign elements, even if only in whole ligands, so a solid may be favoured within a window too. Of several, the one that gains most for each of its atoms is named, though another may be more stable. All four functionals put every checked deposition from a halide, a carbonyl or RuO4 too far uphill, by about half of its enthalpy's mean size, so a lack of growth, or etching, may be false even where they agree.", "doubt": "RuO3 leaves as fast as its vapour pressure in the model allows at 425 to 650 °C in rev-vdW-DF2; 625 to 650 °C in r²SCAN+rVV10; 450 to 650 °C in optB88-vdW. That rate is an upper bound, and the pressure can be several powers of ten off, so any etching, onset or end of growth there is unsure. Up to 400 °C the film is etched as RuO3 in only some functionals (300 to 400 °C in RPBE), so that may be their error. At 300 °C that gas's vapour pressure is about 1e-9 Pa in rev-vdW-DF2, 1e-15 Pa in r²SCAN+rVV10, 1e-10 Pa in optB88-vdW and 1e3 Pa in RPBE. In rev-vdW-DF2 at 50 to 425 °C the cycles leave over 1.5 units of adsorbed oxide on each nm². It's crowded by its footprint, a rough rule on which the growth can depend strongly.", "rev-vdW-DF2": {"outcomes": {"50 to 350 °C": "no growth of Ru, with solid RuO2 favoured", "375 °C": "unlimited growth, with solid RuO2 favoured", "400 to 650 °C": "unlimited growth, with solid RuO2 favoured; the precursor by itself deposits more if its residues can form RuO2"}, "°C": [100, 150, 200, 250, 300, 350, 400], "Ru from the precursor alone": [0, 0, 0, 0, 0, 0.014, 0.24], "the same if its residues can form solids": [0, 0, 0, 0, 0, 0.007, 3.0], "at_350_°C_where_the_cycles_give_no_growth": {"left_on_each_nm2": {"RuO4*": 3.6, "O*": 1.1}, "most_limiting_step": "O2* → O2(g), in the dose and purge of RuO4. Its barrier on the bare face is 2.42 eV. Made ten times faster both ways, it raises the growth a few cycles later from 0.033 to 0.091, the most of 10 tried that pile up no residue. Over the last 20 of 200 more cycles the mean growth is 0.091 with that haste, and 0.033 without."}}, "r²SCAN+rVV10": {"outcomes": {"50 to 400 °C": "no growth of Ru, with solid RuO2 favoured", "425 to 650 °C": "unlimited growth, with solid RuO2 favoured; the precursor by itself deposits more if its residues can form RuO2"}, "°C": [100, 150, 200, 250, 300, 350, 400], "Ru from the precursor alone": [0, 0, 0, 0, 0, 0, 0.034], "the same if its residues can form solids": [0, 0, 0, 0, 0, 0, 0.056], "at_400_°C_where_the_cycles_give_no_growth": {"left_on_each_nm2": {"RuO4*": 3.9, "O*": 0.35}, "most_limiting_step": "RuO2* → RuO* + O*, in the dose and purge of CH3OH. Its barrier on the bare face is 0.82 eV. Made ten times faster both ways, it raises the growth a few cycles later from 0.086 to 0.17, the most of 9 tried that pile up no residue. Over the last 20 of 200 more cycles the mean growth is 0.17 with that haste, and 0.086 without."}}, "optB88-vdW": {"outcomes": {"50 to 375 °C": "no growth of Ru, with solid RuO2 favoured", "400 to 650 °C": "unlimited growth, with solid RuO2 favoured; the precursor by itself deposits more if its residues can form RuO2"}, "°C": [100, 150, 200, 250, 300, 350, 400], "Ru from the precursor alone": [0, 0, 0, 0, 0, 0.0076, 0.13], "the same if its residues can form solids": [0, 0, 0, 0, 0, 0.012, 0.34], "at_375_°C_where_the_cycles_give_no_growth": {"left_on_each_nm2": {"RuO4*": 3.4, "O*": 1.5}, "most_limiting_step": "O2* → O2(g), in the dose and purge of RuO4. Its barrier on the bare face is 2.47 eV. Made ten times faster both ways, it raises the growth a few cycles later from 0.088 to 0.21, the most of 10 tried that pile up no residue. Over the last 20 of 200 more cycles the mean growth is 0.21 with that haste, and 0.088 without."}}, "RPBE": {"outcomes": {"50 to 75 °C": "no growth of Ru, with solid RuO2 favoured", "100 to 275 °C": "no growth of Ru", "300 to 475 °C": "etching", "500 to 600 °C": "the equations couldn't be integrated", "625 to 650 °C": "etching"}, "°C": [100, 150, 200, 250, 300, 350, 400], "Ru from the precursor alone": [0, 0, -0.015, -0.038, -0.25, -4.7, -47], "at_275_°C_where_the_cycles_give_no_growth": {"left_on_each_nm2": {"O*": 8.1, "RuO4*": 0.2}}}, "rev-vdW-DF2, if every adsorbate crowds every other": {"50 to 350 °C": "no growth of Ru, with solid RuO2 favoured", "375 °C": "unlimited growth, with solid RuO2 favoured", "400 to 650 °C": "unlimited growth, with solid RuO2 favoured; the precursor by itself deposits more if its residues can form RuO2"}}, "one_simulated_cycle": {"about": "Cycle 11 of rev-vdW-DF2's simulation at 375 °C, on each nm². Only the largest amounts are given.", "doses": [{"dose": "RuO4", "gases_given_off_less_taken_up": {"O2(g)": 0.34, "RuO4(g)": -0.27}, "left_after_its_purge": {"RuO4*": 3.4, "O*": 1.5}}, {"dose": "CH3OH", "gases_given_off_less_taken_up": {"RuO4(g)": 0.094, "CH3OH(g)": -0.069, "HCHO(g)": 0.065, "H2(g)": 0.064, "H2O(g)": 0.0088}, "left_after_its_purge": {"RuO4*": 3.2, "O*": 2.1}}]}, "simulated_window_up_to_400_°C": {"rev-vdW-DF2": "none", "r²SCAN+rVV10": "none", "optB88-vdW": "none", "RPBE": "none", "agreement": "No functional has one.", "rev-vdW-DF2, if every adsorbate crowds every other": "none"}}